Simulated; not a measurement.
{"formula": "La3Ni2Al3", "space_group": "Cmcm", "property": "plasma frequency and Fermi velocity", "method": {"name": "r²SCAN", "program": "The DFT code and BoltzTraP2 26.3.1", "known_error": "In our tests on 28 metals, its plasma frequencies missed the measured ones by 13% in the median and were mostly too high, most of all in the magnets Fe and FeSn, at 1.7 and 2.6 times the measured."}, "notes": ["BoltzTraP2 interpolated the bands from 740 irreducible k-points. The sums over the Fermi surface are at 300 K, without spin–orbit coupling. The plasma frequency is Drude's, unscreened. All electrons are taken to have one mean free path λ, which isn't calculated. Correlations that make electrons heavier are left out."], "values": {"plasma_frequency_eV": 2.82, "rms_fermi_velocity_1e5_m_per_s": 2.87, "resistivity_times_mean_free_path_1e-16_ohm_m2": 19.0, "lowest_plasma_frequency_eV": 2.27, "highest_plasma_frequency_eV": 3.15, "resistivity_times_mean_free_path_along_best_axis_1e-16_ohm_m2": 14.7, "resistivity_times_mean_free_path_along_worst_axis_1e-16_ohm_m2": 27.5}, "structure": {"cell": {"a": 4.235, "b": 11.049, "c": 15.468}, "sites": [["La", "4c", 0, 0.1585, 0.25], ["La", "8f", 0, 0.4525, 0.1056], ["Ni", "8f", 0, 0.2671, 0.6132], ["Al", "4c", 0, 0.8602, 0.25], ["Al", "8f", 0, 0.1812, 0.0331]], "relaxed_in": "r²SCAN", "starting_structure": "a calculated one from the Alexandria database"}, "ground_state": {"method": "r²SCAN", "program": "dft", "energy_above_hull_meV_per_atom": 72, "magnetic_order": "none"}, "notes_on_the_results": {"notes": ["The plasma frequency is 3.15 eV along a, 2.96 along b and 2.27 along c, with a root mean square of 2.82. On their own k-mesh, these sums have 0.84 states per eV and atom at the Fermi level.", "The resistivity times λ is 14.7 × 10⁻¹⁶ Ω m² along a, 18.8 along b and 27.5 along c, with a harmonic mean of 19.0."]}, "run_times": {"this_property": ["r²SCAN single point with band energies, 7 runs (16 atoms, 180 k-points): from 32 s (bands at 303 k-points) to 65 s (bands at 740 k-points) on 16 vCPUs, summing to 5.6 min.", "BoltzTraP2, band interpolation and Boltzmann transport, 4 runs (16 atoms): from 3 s (12 bands, 54 irreducible k-points) to 7 s (13 bands, 740 irreducible k-points) on 4 vCPUs (AMD EPYC), summing to 17 s.", "Together these used 91 vCPU-minutes."]}}